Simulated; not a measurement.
{"material": "amorphous SiO₂/largely crystalline HfO₂ with an oxide layer of 75% Rb and 25% Mg", "family": "dipole layers between amorphous silica and largely crystalline hafnia", "design": {"dopant": "Rb", "codopant": "Mg", "share": 25}, "added_cations_1e14_per_cm2": {"Mg": 1.81, "Rb": 5.44}, "method": "Learned potentials made this structure. NEP89 quenched the two films, and PET-MAD relaxed them, and then, with every mass set to 25 u, melted the middle of the stack at 5000 K, held it at 3200 K for 4.5 ps, cooled it to 1400 K in 9 ps and then to 100 K, and relaxed it. r²SCAN at 500 eV (PAW, Γ point, dipole correction) then relaxed it for up to 12 steps, towards 0.12 eV/Å. Atoms tagged 0 stayed where the potentials put them, and those tagged 2 moved as one body. The undoped stacks' and crystalline oxides' values were calculated beforehand in the DFT code, with the same PAW files. A threshold shift is the vacuum step of a blank, which is the same stack with a layer of HfO₂, less this stack's.", "check_against_measurements": "This method missed its check: for six elements, differences between mean shifts were 0.32 V off, where 0.25 was allowed and predicting no change gives 0.44. That supports a large change's direction, and not its size. The other quantities are unchecked. No measured shift was compared for Rb.", "limits": "There is no silicon channel, gate metal or fixed charge, and the layer was put at the interface by hand. The potentials have no explicit long-range electrostatics. PET-MAD's energies favour large dipoles more than r²SCAN's do, so it probably exaggerates differences between layers. The slab's free faces can set its gap. The melt's height is fixed by an assumed volume for each oxide, which the added thickness mostly repeats.", "note": "This is one small glass. Its step scatters from glass to glass by 0.6 to 1.2 V, depending on the layer, so only the mean of many is a prediction. A state's shares are as the DFT code divides it among the atoms, and another division would give other shares.", "zero_of_the_shifts": "The blank only adds HfO₂ to HfO₂, which should shift nothing, yet its vacuum step lies 0.26 ± 0.05 V from that of the stack with no layer, for an unknown cause. So the zero of these shifts is unsure by about that much, and those from the blank were mostly more negative than the measured ones.", "threshold_shift_of_all_cells_V": {"mean": -1.719, "standard_error": 0.12, "cells": 122, "mean_from_the_stack_with_no_layer": -1.463}, "r2SCAN": {"vacuum_step_hafnia_less_silica_eV": 0.379, "slab_gap_eV": 3.511, "highest_filled_state_shares": {"O": 0.92, "Si": 0.0, "Hf": 0.05, "Rb": 0.04, "Mg": 0.0}, "lowest_empty_state_shares": {"O": 0.61, "Si": 0.3, "Hf": 0.02, "Rb": 0.07, "Mg": 0.01}, "threshold_shift_V": -1.645, "largest_force_left_eV_per_angstrom": 0.064, "dopants": {"Mg": {"effective_coordination_number": 3.97, "oxygen_bond_angstrom": 1.971, "share_of_its_oxygens_on_Si": 0.75, "share_of_its_oxygens_on_Hf": 0.38}, "Rb": {"effective_coordination_number": 5.42, "oxygen_bond_angstrom": 2.877, "share_of_its_oxygens_on_Si": 0.57, "share_of_its_oxygens_on_Hf": 0.52}}, "Si_O_Si_bridges": 44, "oxygens_on_one_Si": 8, "O_O_bonds": 0}, "structure_from_the_learned_potentials": {"cell_angstrom": [10.5, 10.5, 29.0], "elements": "O O Si O O O O O O Si Si O Si Si Si O O O Si O O O Si O O O Si Si O O Si O O O Si O Si O O Si O O O O O Si O Si O Si Si O O Si Si Si O O O O O Si O O O O Si Si O O O O Hf O O Hf Hf O O Hf O O O Hf O O O O O O O O O Hf O O O Hf Hf O O Hf O Hf O O Hf O Hf O Hf O O O Hf O Hf Hf O O O O O Hf Hf O Hf Hf Hf Hf O O O O O O Hf O O O O Hf O O O Rb O Rb O Rb Rb O Mg Mg Rb O Rb", "tags": "0111101110000010111110111110000101101110001000100110001101101110110101012112212111112221121122221122211112222121211112222211211211111122112222221111111111111", "positions_angstrom": [[4.499, 5.243, 8.18], [1.75, 2.324, 9.967], [5.48, 4.469, 12.147], [6.65, 8.147, 12.958], [0.458, 7.841, 13.016], [5.368, 9.921, 8.01], [6.488, 5.375, 13.01], [9.073, 0.422, 9.839], [10.472, 6.365, 10.609], [0.792, 3.009, 8.831], [7.914, 2.068, 6.556], [8.447, 5.785, 8.69], [2.76, 0.124, 5.816], [0.438, 2.083, 6.046], [8.978, 6.675, 10.003], [2.792, 8.955, 5.403], [8.276, 6.675, 14.251], [9.02, 8.25, 9.597], [0.265, 9.685, 16.102], [8.062, 6.492, 11.371], [9.104, 9.604, 12.043], [0.823, 3.657, 5.661], [3.619, 8.301, 10.757], [5.892, 1.271, 10.008], [6.94, 9.325, 10.576], [7.901, 2.256, 11.34], [1.504, 1.784, 11.519], [3.788, 9.513, 8.204], [1.086, 4.467, 8.112], [6.609, 2.054, 5.551], [2.963, 7.455, 6.234], [4.492, 7.092, 10.1], [4.731, 3.863, 5.926], [5.658, 2.86, 12.306], [4.356, 5.521, 9.743], [4.02, 1.155, 5.398], [2.634, 4.535, 11.955], [1.456, 5.486, 12.517], [4.525, 8.944, 11.947], [8.201, 5.135, 7.233], [9.337, 1.757, 5.803], [6.716, 5.608, 6.664], [10.368, 1.928, 11.772], [8.079, 3.522, 7.26], [2.84, 0.066, 7.435], [6.01, 0.874, 8.426], [5.559, 4.786, 10.566], [5.057, 2.26, 6.084], [9.622, 5.495, 6.462], [9.274, 1.857, 10.556], [6.396, 1.658, 11.491], [3.342, 8.028, 7.711], [1.396, 0.926, 5.356], [5.08, 5.308, 6.651], [0.936, 6.926, 11.838], [7.468, 6.734, 12.885], [7.493, 1.018, 7.747], [1.853, 0.373, 12.127], [4.015, 4.839, 12.782], [1.676, 6.366, 6.25], [2.988, 4.872, 10.399], [6.118, 9.306, 11.965], [9.792, 3.013, 9.536], [4.261, 6.503, 5.853], [3.421, 9.543, 9.762], [9.353, 8.837, 16.176], [0.707, 5.04, 6.6], [8.604, 9.509, 10.556], [0.707, 1.94, 7.628], [2.217, 3.022, 12.36], [5.08, 1.998, 7.697], [6.221, 0.369, 12.505], [9.132, 4.618, 22.105], [3.831, 7.575, 17.811], [9.12, 2.101, 19.444], [3.881, 2.032, 23.211], [7.381, 2.033, 23.213], [7.628, 7.456, 17.764], [5.63, 5.981, 23.586], [2.225, 8.747, 18.223], [2.065, 10.101, 19.825], [5.596, 10.127, 19.924], [9.089, 7.386, 19.853], [5.622, 8.833, 18.017], [0.377, 8.755, 21.829], [9.134, 3.176, 23.635], [3.88, 8.754, 21.826], [7.307, 4.772, 17.987], [2.238, 7.645, 11.18], [3.885, 6.033, 21.627], [7.131, 2.273, 17.839], [0.629, 2.407, 17.903], [7.375, 8.753, 21.828], [9.125, 9.867, 22.112], [7.379, 6.034, 21.627], [9.126, 0.733, 23.585], [2.154, 4.869, 20.014], [0.363, 6.238, 19.531], [5.628, 9.871, 22.115], [7.385, 3.504, 21.819], [2.13, 3.174, 23.628], [0.381, 1.045, 19.441], [5.601, 2.147, 19.867], [2.185, 3.573, 18.497], [9.152, 4.874, 19.903], [0.381, 6.035, 21.626], [5.633, 4.621, 22.104], [5.629, 0.736, 23.592], [0.378, 7.278, 23.215], [7.398, 10.039, 18.054], [3.879, 7.279, 23.215], [9.246, 3.4, 16.035], [9.125, 8.422, 23.64], [5.629, 4.864, 19.986], [9.15, 3.589, 17.928], [3.904, 4.859, 17.978], [7.44, 6.18, 19.453], [0.379, 2.031, 23.209], [2.128, 5.979, 23.582], [3.883, 3.503, 21.817], [2.129, 0.732, 23.582], [0.377, 0.784, 21.626], [3.861, 2.383, 17.955], [7.346, 0.989, 19.466], [7.375, 7.278, 23.216], [3.916, 10.095, 17.928], [3.9, 0.933, 19.489], [2.128, 9.866, 22.11], [5.622, 3.53, 18.431], [3.936, 6.276, 19.468], [1.686, 8.886, 16.168], [0.374, 7.723, 18.122], [0.221, 0.118, 14.802], [5.909, 8.627, 16.055], [3.887, 0.784, 21.628], [2.129, 8.422, 23.638], [9.099, 8.781, 18.384], [2.155, 2.124, 19.893], [7.376, 0.784, 21.629], [0.381, 3.504, 21.815], [5.626, 8.425, 23.644], [2.133, 4.618, 22.104], [9.129, 5.981, 23.584], [5.632, 3.178, 23.63], [0.215, 10.298, 17.693], [0.307, 6.398, 15.507], [0.49, 4.907, 17.979], [9.093, 3.996, 13.387], [5.698, 7.361, 19.503], [4.536, 6.22, 15.507], [1.213, 2.521, 15.216], [9.211, 10.134, 19.954], [0.293, 9.811, 12.954], [7.679, 7.84, 15.77], [7.781, 0.894, 15.519], [2.206, 7.343, 19.74], [3.752, 10.001, 14.656]]}, "structure_after_r2SCAN": {"cell_angstrom": [10.5, 10.5, 29.0], "elements": "O O Si O O O O O O Si Si O Si Si Si O O O Si O O O Si O O O Si Si O O Si O O O Si O Si O O Si O O O O O Si O Si O Si Si O O Si Si Si O O O O O Si O O O O Si Si O O O O Hf O O Hf Hf O O Hf O O O Hf O O O O O O O O O Hf O O O Hf Hf O O Hf O Hf O O Hf O Hf O Hf O O O Hf O Hf Hf O O O O O Hf Hf O Hf Hf Hf Hf O O O O O O Hf O O O O Hf O O O Rb O Rb O Rb Rb O Mg Mg Rb O Rb", "tags": "0111101110000010111110111110000101101110001000100110001101101110110101012112212111112221121122221122211112222121211112222211211211111122112222221111111111111", "positions_angstrom": [[4.499, 5.243, 8.18], [1.809, 2.319, 9.888], [5.583, 4.38, 12.106], [6.827, 8.029, 12.883], [0.475, 7.678, 12.883], [5.368, 9.921, 8.01], [6.601, 5.289, 12.944], [9.2, 0.381, 9.783], [10.607, 6.253, 10.476], [0.792, 3.009, 8.831], [7.914, 2.068, 6.556], [8.447, 5.785, 8.69], [2.76, 0.124, 5.816], [0.438, 2.083, 6.046], [9.099, 6.63, 9.957], [2.792, 8.955, 5.403], [8.543, 6.459, 14.075], [9.191, 8.214, 9.598], [0.907, 9.277, 15.891], [8.18, 6.395, 11.284], [9.264, 9.63, 12.017], [0.823, 3.657, 5.661], [3.725, 8.242, 10.756], [5.92, 1.229, 10.013], [7.09, 9.28, 10.544], [7.989, 2.138, 11.339], [1.615, 1.697, 11.41], [3.788, 9.513, 8.204], [1.086, 4.467, 8.112], [6.609, 2.054, 5.551], [2.963, 7.455, 6.234], [4.611, 7.046, 10.088], [4.731, 3.863, 5.926], [5.752, 2.776, 12.3], [4.443, 5.477, 9.747], [4.02, 1.155, 5.398], [2.744, 4.421, 11.899], [1.532, 5.335, 12.432], [4.67, 8.868, 11.92], [8.201, 5.135, 7.233], [9.337, 1.757, 5.803], [6.716, 5.608, 6.664], [10.495, 1.883, 11.73], [8.079, 3.522, 7.26], [2.84, 0.066, 7.435], [6.01, 0.874, 8.426], [5.646, 4.695, 10.522], [5.057, 2.26, 6.084], [9.622, 5.495, 6.462], [9.368, 1.792, 10.554], [6.48, 1.566, 11.493], [3.342, 8.028, 7.711], [1.396, 0.926, 5.356], [5.08, 5.308, 6.651], [1.038, 6.778, 11.742], [7.63, 6.608, 12.8], [7.493, 1.018, 7.747], [1.963, 0.248, 11.885], [4.115, 4.753, 12.732], [1.676, 6.366, 6.25], [3.076, 4.815, 10.358], [6.266, 9.206, 11.934], [9.813, 2.998, 9.549], [4.261, 6.503, 5.853], [3.472, 9.486, 9.769], [9.989, 8.437, 15.959], [0.707, 5.04, 6.6], [8.753, 9.478, 10.536], [0.707, 1.94, 7.628], [2.399, 2.884, 12.258], [5.08, 1.998, 7.697], [6.348, 0.268, 12.493], [9.804, 4.162, 21.839], [4.495, 7.197, 17.632], [9.784, 1.671, 19.247], [4.552, 1.575, 22.945], [8.052, 1.576, 22.947], [8.213, 7.098, 17.557], [6.301, 5.524, 23.32], [2.852, 8.33, 18.017], [2.717, 9.672, 19.592], [6.261, 9.699, 19.655], [9.744, 6.938, 19.597], [6.27, 8.436, 17.867], [1.048, 8.298, 21.563], [9.805, 2.72, 23.369], [4.552, 8.298, 21.56], [7.949, 4.393, 17.713], [2.365, 7.539, 11.177], [4.556, 5.576, 21.361], [7.86, 1.897, 17.598], [1.248, 1.988, 17.67], [8.046, 8.296, 21.562], [9.796, 9.41, 21.846], [8.05, 5.578, 21.361], [9.797, 0.276, 23.319], [2.833, 4.432, 19.742], [1.029, 5.796, 19.266], [6.3, 9.414, 21.849], [8.056, 3.048, 21.553], [2.801, 2.717, 23.362], [1.047, 0.623, 19.21], [6.262, 1.721, 19.561], [2.842, 3.156, 18.22], [9.824, 4.426, 19.598], [1.052, 5.578, 21.36], [6.304, 4.164, 21.838], [6.301, 0.279, 23.326], [1.049, 6.821, 22.949], [8.082, 9.656, 17.812], [4.55, 6.822, 22.949], [9.868, 3.079, 15.815], [9.796, 7.966, 23.374], [6.283, 4.419, 19.712], [9.766, 3.154, 17.729], [4.562, 4.459, 17.69], [8.078, 5.762, 19.205], [1.05, 1.574, 22.943], [2.8, 5.522, 23.316], [4.554, 3.046, 21.551], [2.8, 0.275, 23.316], [1.048, 0.327, 21.36], [4.528, 1.963, 17.647], [8.02, 0.58, 19.223], [8.047, 6.822, 22.95], [4.534, 9.7, 17.699], [4.556, 0.536, 19.232], [2.8, 9.409, 21.844], [6.281, 3.131, 18.144], [4.586, 5.84, 19.223], [2.33, 8.474, 15.905], [1.02, 7.287, 17.869], [0.794, -0.2, 14.668], [6.479, 8.392, 15.879], [4.558, 0.327, 21.362], [2.8, 7.965, 23.372], [9.753, 8.358, 18.167], [2.832, 1.705, 19.61], [8.047, 0.328, 21.363], [1.052, 3.047, 21.549], [6.297, 7.969, 23.378], [2.804, 4.161, 21.838], [9.8, 5.524, 23.318], [6.303, 2.722, 23.364], [0.896, 9.854, 17.483], [0.72, 5.978, 15.319], [1.208, 4.498, 17.695], [9.2, 3.828, 13.411], [6.347, 6.927, 19.314], [4.791, 6.209, 15.224], [1.735, 2.23, 14.997], [9.888, 9.699, 19.706], [0.549, 9.635, 12.822], [8.216, 7.588, 15.624], [8.44, 0.517, 15.274], [2.846, 6.914, 19.5], [4.444, 10.072, 14.933]]}, "run_times": ["melt and quench of 2 cells with the learned potential PET-MAD, 64 runs (157 atoms): 2,213 to 6,063 s each on 4 vCPUs (AMD EPYC, Intel Xeon).", "r²SCAN relaxation, 122 runs (157 atoms): 121 to 1,077 s each on 16 vCPUs (AMD EPYC, Intel Xeon).", "HSE06 single point, 4 runs (157 atoms): 434 to 821 s each on 16 vCPUs (AMD EPYC, Intel Xeon)."]}